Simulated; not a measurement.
{"material": "amorphous SiO₂/largely crystalline HfO₂ with an oxide layer of 50% Li and 50% U", "family": "dipole layers between amorphous silica and largely crystalline hafnia", "design": {"dopant": "Li", "codopant": "U", "share": 50}, "added_cations_1e14_per_cm2": {"Li": 3.63, "U": 3.63}, "method": "Learned potentials made this structure. NEP89 quenched the two films, and PET-MAD relaxed them, and then, with every mass set to 25 u, melted the middle of the stack at 5000 K, held it at 3200 K for 4.5 ps, cooled it to 1400 K in 9 ps and then to 100 K, and relaxed it. r²SCAN at 500 eV (PAW, Γ point, dipole correction) then relaxed it for up to 12 steps, towards 0.12 eV/Å. Atoms tagged 0 stayed where the potentials put them, and those tagged 2 moved as one body. The undoped stacks' and crystalline oxides' values were calculated beforehand in the DFT code, with the same PAW files. A threshold shift is the vacuum step of a blank, which is the same stack with a layer of HfO₂, less this stack's.", "check_against_measurements": "This method missed its check: for six elements, differences between mean shifts were 0.32 V off, where 0.25 was allowed and predicting no change gives 0.44. That supports a large change's direction, and not its size. The other quantities are unchecked. No measured shift was compared for Li. No measured shift was compared for U.", "limits": "There is no silicon channel, gate metal or fixed charge, and the layer was put at the interface by hand. The potentials have no explicit long-range electrostatics. PET-MAD's energies favour large dipoles more than r²SCAN's do, so it probably exaggerates differences between layers. The slab's free faces can set its gap. The melt's height is fixed by an assumed volume for each oxide, which the added thickness mostly repeats.", "note": "This is one small glass. Its step scatters from glass to glass by 0.6 to 1.2 V, depending on the layer, so only the mean of many is a prediction. A state's shares are as the DFT code divides it among the atoms, and another division would give other shares.", "zero_of_the_shifts": "The blank only adds HfO₂ to HfO₂, which should shift nothing, yet its vacuum step lies 0.26 ± 0.05 V from that of the stack with no layer, for an unknown cause. So the zero of these shifts is unsure by about that much, and those from the blank were mostly more negative than the measured ones.", "threshold_shift_of_all_cells_V": {"mean": -0.603, "standard_error": 0.077, "cells": 122, "mean_from_the_stack_with_no_layer": -0.338}, "r2SCAN": {"vacuum_step_hafnia_less_silica_eV": -0.795, "slab_gap_eV": 1.555, "highest_filled_state_shares": {"O": 0.95, "Si": 0.0, "Hf": 0.05, "U": 0.0, "Li": 0.0}, "lowest_empty_state_shares": {"O": 0.13, "Si": 0.0, "Hf": 0.01, "U": 0.87, "Li": 0.0}, "threshold_shift_V": -0.212, "largest_force_left_eV_per_angstrom": 0.1, "dopants": {"Li": {"effective_coordination_number": 2.82, "oxygen_bond_angstrom": 1.949, "share_of_its_oxygens_on_Si": 0.7, "share_of_its_oxygens_on_Hf": 0.3}, "U": {"effective_coordination_number": 5.33, "oxygen_bond_angstrom": 2.068, "share_of_its_oxygens_on_Si": 0.3, "share_of_its_oxygens_on_Hf": 0.65}}, "Si_O_Si_bridges": 44, "oxygens_on_one_Si": 9, "O_O_bonds": 0}, "structure_from_the_learned_potentials": {"cell_angstrom": [10.5, 10.5, 29.0], "elements": "O Si O Si O O O O O O Si O Si O O O O Si O Si O O O Si O O Si O O O O Si Si Si O O Si O Si O O O O O O O Si Si Si O Si O Si Si O Si O O O O Si O Si Si O O O O O O Si O O Hf O O Hf Hf Hf Hf O Hf O O Hf O Hf Hf Hf Hf O Hf O O O Hf O O Hf Hf O O O O O O O O O O O Hf Hf O O O O O Hf O Hf Hf O Hf Hf O O O Hf O O O O O O O Hf O O O O O O O O O O U O O U Li U Li U O Li O O O O O O O Li O", "tags": "0111001110100100101001000110011000001110001100011101000001111011111110112112122221121222211112211221122221221212112122212112111222211211111212111111111111111111111111", "positions_angstrom": [[3.092, 1.121, 7.632], [8.854, 8.327, 11.501], [5.267, 6.338, 9.889], [4.698, 10.008, 11.863], [2.183, 6.984, 5.841], [3.866, 6.94, 7.882], [1.939, 2.433, 9.4], [9.718, 8.103, 10.107], [0.709, 0.45, 11.704], [9.058, 6.115, 8.55], [1.916, 10.059, 11.127], [5.565, 9.463, 7.474], [1.804, 0.98, 8.598], [0.301, 5.921, 10.588], [3.583, 2.873, 5.818], [0.832, 9.074, 6.479], [9.07, 4.064, 10.428], [8.568, 6.41, 7.04], [1.771, 10.124, 9.493], [7.041, 9.083, 8.035], [3.903, 4.361, 8.115], [7.417, 7.449, 11.474], [1.005, 6.893, 8.152], [4.42, 4.039, 6.601], [9.868, 6.897, 6.15], [4.867, 8.438, 11.303], [6.635, 1.762, 11.773], [9.535, 0.22, 5.471], [8.294, 2.97, 8.101], [8.818, 9.918, 11.675], [3.396, 0.281, 11.262], [8.001, 0.454, 6.004], [0.483, 0.132, 6.206], [3.167, 1.306, 6.027], [6.786, 10.088, 5.266], [8.024, 4.979, 6.417], [4.269, 3.414, 12.835], [6.697, 10.315, 14.703], [9.812, 8.416, 14.325], [7.524, 7.674, 7.282], [7.779, 2.079, 5.825], [0.487, 0.898, 7.653], [6.778, 8.738, 9.549], [9.799, 4.768, 12.887], [7.997, 10.326, 7.533], [5.934, 3.531, 6.808], [3.774, 6.914, 6.237], [8.41, 2.754, 9.733], [2.41, 3.617, 10.422], [2.058, 8.746, 12.06], [7.532, 3.424, 6.749], [4.613, 4.922, 13.22], [3.947, 5.738, 8.988], [5.308, 9.598, 5.877], [4.627, 8.132, 5.525], [0.841, 7.464, 6.629], [4.285, 0.281, 5.459], [9.375, 1.556, 10.266], [6.017, 0.3, 11.427], [1.623, 6.379, 17.611], [9.532, 0.921, 11.816], [4.343, 5.45, 5.773], [10.311, 6.79, 9.334], [6.081, 7.646, 10.531], [6.906, 2.536, 10.348], [4.751, 1.974, 15.894], [3.64, 3.153, 11.337], [2.809, 5.216, 10.041], [9.566, 7.755, 12.87], [1.712, 0.873, 5.394], [10.269, 4.603, 11.359], [5.598, 2.476, 12.781], [3.68, 3.104, 21.727], [2.302, 10.167, 19.013], [2.585, 1.382, 20.137], [8.881, 8.351, 23.682], [6.636, 2.813, 16.126], [10.178, 3.1, 23.31], [2.266, 8.352, 22.209], [4.93, 3.1, 23.311], [6.401, 10.1, 21.92], [9.192, 10.06, 19.623], [0.414, 0.268, 19.419], [8.93, 6.599, 21.724], [5.968, 8.237, 18.833], [8.88, 1.353, 23.682], [10.178, 6.599, 23.31], [10.179, 10.099, 23.311], [7.515, 1.35, 22.206], [2.692, 2.21, 15.819], [2.39, 3.556, 17.552], [4.897, 0.118, 17.021], [7.357, 3.751, 14.441], [8.93, 10.099, 21.724], [3.632, 8.353, 23.685], [0.053, 8.01, 17.141], [3.987, 9.223, 15.956], [3.631, 4.857, 23.686], [2.265, 4.853, 22.21], [6.093, 4.947, 18.295], [7.541, 4.809, 20.083], [0.822, 4.85, 23.732], [3.631, 1.353, 23.684], [8.881, 4.852, 23.682], [1.153, 6.602, 21.921], [0.895, 3.196, 15.5], [8.931, 3.1, 21.723], [6.074, 8.349, 23.73], [1.618, 9.135, 17.454], [6.403, 3.1, 21.921], [3.246, 7.314, 14.015], [4.929, 10.099, 23.311], [8.872, 6.485, 19.493], [9.417, 4.601, 15.858], [6.074, 1.35, 23.732], [3.079, 1.018, 17.559], [1.152, 3.1, 21.922], [1.152, 10.102, 21.922], [7.516, 4.85, 22.206], [8.08, 1.283, 19.978], [2.265, 1.351, 22.21], [3.193, 3.078, 19.406], [7.561, 8.502, 20.063], [7.515, 8.351, 22.207], [2.752, 6.63, 19.254], [5.015, 3.485, 19.096], [4.659, 6.608, 18.735], [3.68, 10.101, 21.726], [4.929, 6.599, 23.31], [6.401, 6.6, 21.919], [3.681, 6.603, 21.726], [2.384, 4.835, 20.032], [2.142, 0.459, 14.826], [0.823, 8.35, 23.734], [10.11, 2.773, 18.034], [6.424, 9.028, 17.151], [8.708, 3.153, 19.507], [8.874, 7.985, 15.608], [7.526, 3.524, 17.876], [0.823, 1.349, 23.734], [8.557, 1.869, 15.647], [6.074, 4.849, 23.732], [9.655, 6.227, 17.583], [9.254, 9.854, 17.446], [4.42, 9.864, 13.424], [7.21, 6.655, 18.325], [10.247, 1.984, 13.053], [0.372, 4.467, 17.387], [6.724, 1.008, 17.188], [2.316, 8.353, 20.057], [9.372, 3.26, 14.349], [6.05, 5.144, 14.419], [8.01, 10.155, 15.927], [3.322, 7.275, 12.007], [2.717, 9.091, 14.401], [10.066, 4.782, 19.501], [3.276, 5.476, 14.298], [9.576, 10.016, 14.361], [0.751, 8.033, 15.027], [10.021, 8.136, 19.21], [4.489, 9.668, 18.815], [8.072, 1.642, 12.5], [3.118, 2.911, 13.903], [5.682, 4.62, 16.408], [1.636, 1.992, 12.806], [1.133, 3.704, 11.429]]}, "structure_after_r2SCAN": {"cell_angstrom": [10.5, 10.5, 29.0], "elements": "O Si O Si O O O O O O Si O Si O O O O Si O Si O O O Si O O Si O O O O Si Si Si O O Si O Si O O O O O O O Si Si Si O Si O Si Si O Si O O O O Si O Si Si O O O O O O Si O O Hf O O Hf Hf Hf Hf O Hf O O Hf O Hf Hf Hf Hf O Hf O O O Hf O O Hf Hf O O O O O O O O O O O Hf Hf O O O O O Hf O Hf Hf O Hf Hf O O O Hf O O O O O O O Hf O O O O O O O O O O U O O U Li U Li U O Li O O O O O O O Li O", "tags": "0111001110100100101001000110011000001110001100011101000001111011111110112112122221121222211112211221122221221212112122212112111222211211111212111111111111111111111111", "positions_angstrom": [[3.092, 1.121, 7.632], [8.824, 8.237, 11.439], [5.285, 6.282, 9.854], [4.624, 9.91, 11.83], [2.183, 6.984, 5.841], [3.866, 6.94, 7.882], [1.907, 2.43, 9.395], [9.726, 8.086, 10.067], [0.629, 0.321, 11.596], [9.058, 6.115, 8.55], [1.866, 9.974, 11.047], [5.565, 9.463, 7.474], [1.804, 0.98, 8.598], [0.257, 5.866, 10.584], [3.583, 2.873, 5.818], [0.832, 9.074, 6.479], [9.046, 3.977, 10.442], [8.568, 6.41, 7.04], [1.795, 10.08, 9.419], [7.041, 9.083, 8.035], [3.903, 4.361, 8.115], [7.392, 7.362, 11.414], [1.005, 6.893, 8.152], [4.42, 4.039, 6.601], [9.868, 6.897, 6.15], [4.812, 8.361, 11.232], [6.566, 1.661, 11.723], [9.535, 0.22, 5.471], [8.294, 2.97, 8.101], [8.741, 9.814, 11.664], [3.32, 0.218, 11.273], [8.001, 0.454, 6.004], [0.483, 0.132, 6.206], [3.167, 1.306, 6.027], [6.786, 10.088, 5.266], [8.024, 4.979, 6.417], [4.22, 3.303, 12.81], [6.642, 10.126, 14.501], [9.746, 8.132, 14.242], [7.524, 7.674, 7.282], [7.779, 2.079, 5.825], [0.487, 0.898, 7.653], [6.77, 8.725, 9.544], [9.741, 4.662, 12.896], [7.997, 10.326, 7.533], [5.934, 3.531, 6.808], [3.774, 6.914, 6.237], [8.367, 2.694, 9.719], [2.392, 3.614, 10.411], [2.003, 8.618, 11.922], [7.532, 3.424, 6.749], [4.607, 4.787, 13.226], [3.947, 5.738, 8.988], [5.308, 9.598, 5.877], [4.627, 8.132, 5.525], [0.841, 7.464, 6.629], [4.285, 0.281, 5.459], [9.304, 1.456, 10.201], [5.939, 0.204, 11.386], [1.513, 6.066, 17.561], [9.466, 0.809, 11.738], [4.343, 5.45, 5.773], [10.318, 6.759, 9.326], [6.061, 7.608, 10.49], [6.854, 2.463, 10.316], [4.617, 1.672, 15.748], [3.633, 3.119, 11.287], [2.797, 5.224, 10.043], [9.551, 7.575, 12.748], [1.712, 0.873, 5.394], [10.235, 4.544, 11.369], [5.525, 2.334, 12.756], [3.394, 2.79, 21.561], [2.162, 9.874, 18.87], [2.355, 1.083, 19.982], [8.595, 8.036, 23.516], [6.492, 2.533, 15.945], [9.892, 2.785, 23.144], [1.98, 8.037, 22.043], [4.644, 2.785, 23.145], [6.115, 9.785, 21.753], [9.02, 9.77, 19.49], [0.238, -0.04, 19.261], [8.644, 6.284, 21.558], [5.82, 7.92, 18.578], [8.594, 1.038, 23.515], [9.892, 6.284, 23.143], [9.893, 9.784, 23.144], [7.229, 1.035, 22.04], [2.575, 1.957, 15.694], [2.235, 3.242, 17.466], [4.742, -0.182, 16.839], [7.298, 3.549, 14.352], [8.644, 9.784, 21.558], [3.346, 8.038, 23.519], [-0.107, 7.776, 17.051], [3.811, 8.89, 15.811], [3.345, 4.542, 23.52], [1.979, 4.538, 22.044], [5.908, 4.637, 18.14], [7.306, 4.506, 19.91], [0.536, 4.536, 23.566], [3.345, 1.038, 23.518], [8.595, 4.537, 23.516], [0.867, 6.287, 21.755], [0.814, 3.044, 15.392], [8.645, 2.786, 21.557], [5.788, 8.034, 23.564], [1.461, 8.873, 17.308], [6.117, 2.785, 21.755], [3.113, 7.122, 13.831], [4.643, 9.784, 23.145], [8.654, 6.21, 19.357], [9.264, 4.284, 15.875], [5.788, 1.035, 23.566], [2.948, 0.721, 17.415], [0.866, 2.786, 21.756], [0.866, 9.787, 21.756], [7.23, 4.535, 22.04], [7.866, 0.982, 19.792], [1.979, 1.037, 22.044], [3.041, 2.768, 19.328], [7.33, 8.178, 19.88], [7.229, 8.036, 22.041], [2.65, 6.319, 19.229], [4.849, 3.188, 18.978], [4.511, 6.289, 18.598], [3.394, 9.787, 21.56], [4.643, 6.285, 23.144], [6.115, 6.285, 21.753], [3.395, 6.288, 21.56], [2.132, 4.504, 19.875], [2.001, 0.254, 14.692], [0.537, 8.036, 23.568], [9.967, 2.515, 17.93], [6.268, 8.74, 16.903], [8.479, 2.842, 19.353], [8.753, 7.701, 15.472], [7.329, 3.203, 17.709], [0.537, 1.035, 23.568], [8.444, 1.607, 15.505], [5.788, 4.534, 23.566], [9.546, 5.967, 17.489], [9.094, 9.546, 17.338], [4.308, 9.698, 13.381], [7.055, 6.333, 18.104], [10.193, 1.849, 12.961], [0.278, 4.224, 17.399], [6.584, 0.71, 17.012], [2.106, 8.052, 19.901], [9.316, 3.081, 14.296], [6.087, 4.991, 14.354], [7.911, 9.922, 15.771], [3.186, 7.083, 11.858], [2.567, 8.878, 14.247], [9.845, 4.495, 19.407], [3.375, 5.363, 14.411], [9.546, 9.744, 14.313], [0.666, 7.718, 14.946], [9.825, 7.843, 19.125], [4.345, 9.346, 18.632], [8.008, 1.537, 12.44], [3.048, 2.766, 13.833], [5.499, 4.326, 16.245], [1.583, 1.918, 12.678], [1.126, 3.68, 11.432]]}, "run_times": ["melt and quench of 2 cells with the learned potential PET-MAD, 64 runs (166 atoms): 2,204 to 5,526 s each on 4 vCPUs (AMD EPYC, Intel Xeon).", "r²SCAN relaxation, 127 runs (166 atoms): 460 to 5,782 s each on 16 vCPUs (AMD EPYC, Intel Xeon).", "HSE06 single point, 4 runs (166 atoms): 668 to 1,312 s each on 16 vCPUs (AMD EPYC, Intel Xeon)."]}